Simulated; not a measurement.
{"material": "amorphous SiO₂/largely crystalline HfO₂ with an oxide layer of 50% Ca and 50% Na", "family": "dipole layers between amorphous silica and largely crystalline hafnia", "design": {"dopant": "Na", "codopant": "Ca", "share": 50}, "added_cations_1e14_per_cm2": {"Ca": 3.63, "Na": 3.63}, "method": "Learned potentials made this structure. NEP89 quenched the two films, and PET-MAD relaxed them, and then, with every mass set to 25 u, melted the middle of the stack at 5000 K, held it at 3200 K for 4.5 ps, cooled it to 1400 K in 9 ps and then to 100 K, and relaxed it. r²SCAN at 500 eV (PAW, Γ point, dipole correction) then relaxed it for up to 12 steps, towards 0.12 eV/Å. Atoms tagged 0 stayed where the potentials put them, and those tagged 2 moved as one body. The undoped stacks' and crystalline oxides' values were calculated beforehand in the DFT code, with the same PAW files. A threshold shift is the vacuum step of a blank, which is the same stack with a layer of HfO₂, less this stack's.", "check_against_measurements": "This method missed its check: for six elements, differences between mean shifts were 0.32 V off, where 0.25 was allowed and predicting no change gives 0.44. That supports a large change's direction, and not its size. The other quantities are unchecked. No measured shift was compared for Ca. No measured shift was compared for Na.", "limits": "There is no silicon channel, gate metal or fixed charge, and the layer was put at the interface by hand. The potentials have no explicit long-range electrostatics. PET-MAD's energies favour large dipoles more than r²SCAN's do, so it probably exaggerates differences between layers. The slab's free faces can set its gap. The melt's height is fixed by an assumed volume for each oxide, which the added thickness mostly repeats.", "note": "This is one small glass. Its step scatters from glass to glass by 0.6 to 1.2 V, depending on the layer, so only the mean of many is a prediction. A state's shares are as the DFT code divides it among the atoms, and another division would give other shares.", "zero_of_the_shifts": "The blank only adds HfO₂ to HfO₂, which should shift nothing, yet its vacuum step lies 0.26 ± 0.05 V from that of the stack with no layer, for an unknown cause. So the zero of these shifts is unsure by about that much, and those from the blank were mostly more negative than the measured ones.", "threshold_shift_of_all_cells_V": {"mean": -1.185, "standard_error": 0.087, "cells": 128, "mean_from_the_stack_with_no_layer": -0.92}, "r2SCAN": {"vacuum_step_hafnia_less_silica_eV": -1.089, "slab_gap_eV": 3.784, "highest_filled_state_shares": {"O": 0.93, "Si": 0.03, "Hf": 0.02, "Na": 0.01, "Ca": 0.01}, "lowest_empty_state_shares": {"O": 0.4, "Si": 0.0, "Hf": 0.59, "Na": 0.0, "Ca": 0.0}, "threshold_shift_V": 0.123, "largest_force_left_eV_per_angstrom": 0.251, "dopants": {"Ca": {"effective_coordination_number": 4.93, "oxygen_bond_angstrom": 2.288, "share_of_its_oxygens_on_Si": 0.67, "share_of_its_oxygens_on_Hf": 0.47}, "Na": {"effective_coordination_number": 4.29, "oxygen_bond_angstrom": 2.397, "share_of_its_oxygens_on_Si": 0.67, "share_of_its_oxygens_on_Hf": 0.39}}, "Si_O_Si_bridges": 43, "oxygens_on_one_Si": 10, "O_O_bonds": 0}, "HSE06_on_that_structure": {"vacuum_step_hafnia_less_silica_eV": -1.232, "slab_gap_eV": 4.774}, "structure_from_the_learned_potentials": {"cell_angstrom": [10.5, 10.5, 28.0], "elements": "O Si Si Si O O O Si O O O O O O O Si O O Si Si O O Si O O Si O O Si O Si O Si O Si O O O Si O O O O O Si Si O O O Si O O O O Si O O Si O O O O O Si O Si O Si Si Si O O O O Hf O O O Hf Hf O Hf O Hf Hf O O Hf O O O O Hf O O O O Hf Hf O O O Hf O O Hf O O O O Hf O Hf Hf O O Hf Hf Hf O O O O O O O O O Hf O O Hf Hf Hf Hf O O O O Hf O O O O Na O Na O Na O Na Ca Ca O O O Ca Ca", "tags": "00010101100101010011101101110001011110000001000010010101011110101100010112121211111222221212111212222222112122211212121121221211112122121122211111111111111111", "positions_angstrom": [[7.743, 0.365, 5.568], [9.655, 6.299, 8.187], [7.18, 1.645, 6.444], [9.504, 6.841, 11.285], [1.966, 5.513, 5.77], [2.58, 4.024, 9.641], [10.245, 7.582, 7.402], [3.25, 9.517, 10.086], [6.013, 1.184, 11.77], [6.762, 8.245, 5.374], [7.498, 1.3, 8.022], [9.68, 2.054, 10.707], [8.402, 5.485, 7.537], [8.318, 2.663, 13.16], [0.429, 5.288, 8.109], [4.368, 1.285, 11.692], [3.124, 0.401, 6.795], [3.268, 7.054, 7.533], [0.774, 9.118, 11.656], [4.507, 6.997, 11.03], [8.24, 7.749, 11.718], [9.973, 4.476, 5.817], [6.947, 7.691, 12.722], [6.349, 9.224, 12.599], [5.882, 6.712, 7.361], [8.697, 2.786, 14.781], [0.378, 7.693, 10.961], [7.182, 9.997, 10.098], [1.796, 0.036, 7.665], [5.55, 1.588, 6.244], [4.544, 6.226, 8.119], [0.598, 8.962, 13.218], [3.195, 3.532, 8.211], [9.232, 6.374, 9.734], [2.556, 3.328, 11.129], [3.795, 0.887, 13.12], [1.899, 4.154, 12.293], [1.057, 1.199, 8.559], [6.973, 10.341, 8.57], [4.412, 6.795, 5.235], [4.245, 4.676, 7.737], [9.366, 8.758, 5.383], [4.045, 2.17, 8.32], [5.795, 6.794, 11.989], [7.913, 9.271, 5.963], [8.308, 4.665, 6.139], [7.144, 5.593, 5.336], [2.264, 9.379, 8.71], [4.097, 2.872, 11.424], [2.872, 6.86, 5.955], [5.365, 10.351, 8.212], [4.696, 6.072, 9.701], [7.734, 9.245, 7.612], [3.933, 0.447, 10.36], [6.051, 6.814, 5.75], [1.757, 1.914, 10.94], [7.751, 3.126, 6.113], [9.298, 1.631, 12.285], [2.381, 9.284, 11.438], [4.427, 8.428, 10.202], [0.036, 1.342, 13.202], [1.903, 3.441, 7.199], [9.864, 5.862, 12.495], [0.908, 4.65, 6.676], [3.179, 6.665, 11.81], [6.978, 10.386, 11.66], [0.64, 10.018, 6.694], [0.274, 8.526, 6.202], [4.538, 0.976, 7.362], [0.52, 1.255, 10.147], [1.712, 7.989, 5.565], [0.181, 10.245, 10.643], [8.789, 7.606, 18.9], [2.248, 5.874, 20.944], [10.282, 2.406, 18.672], [10.221, 2.379, 20.738], [8.332, 1.386, 15.591], [2.249, 9.374, 20.947], [4.952, 2.384, 18.696], [4.655, 5.924, 18.639], [3.339, 5.964, 17.133], [10.017, 5.898, 18.55], [7.273, 7.165, 14.191], [3.714, 9.373, 22.344], [6.379, 0.63, 21.242], [7.494, 2.381, 20.945], [4.966, 5.879, 20.76], [6.379, 7.628, 21.243], [8.58, 9.283, 17.017], [5.009, 0.627, 22.717], [3.607, 7.691, 18.838], [7.825, 4.13, 22.761], [9.989, 9.326, 18.599], [8.529, 6.016, 16.948], [0.823, 4.228, 19.11], [7.491, 9.38, 20.948], [0.757, 9.314, 17.05], [3.714, 2.373, 22.344], [8.971, 2.378, 22.325], [10.263, 7.628, 22.692], [7.823, 0.631, 22.76], [10.22, 5.877, 20.737], [3.713, 5.873, 22.342], [4.966, 9.379, 20.761], [0.807, 7.598, 19.015], [2.041, 0.431, 17.186], [2.566, 7.623, 22.761], [6.288, 2.378, 17.164], [2.566, 4.123, 22.76], [5.01, 7.625, 22.718], [1.134, 0.623, 21.225], [6.148, 4.21, 19.088], [2.177, 7.644, 17.065], [1.134, 4.123, 21.223], [3.695, 0.849, 18.42], [2.566, 0.623, 22.765], [7.246, 4.316, 17.243], [8.971, 5.877, 22.325], [2.1, 4.303, 17.038], [0.76, 5.906, 16.976], [10.265, 4.125, 22.693], [8.926, 0.837, 18.487], [10.262, 0.628, 22.693], [5.01, 4.127, 22.719], [6.116, 7.634, 19.076], [4.967, 2.38, 20.762], [6.188, 0.58, 19.088], [6.098, 9.386, 17.079], [4.694, 9.41, 18.562], [1.975, 0.665, 15.309], [2.249, 2.372, 20.947], [7.363, 7.668, 17.459], [1.134, 7.624, 21.223], [8.97, 9.378, 22.325], [7.406, 0.53, 17.247], [7.493, 5.879, 20.946], [3.363, 9.346, 16.986], [2.415, 7.498, 15.112], [7.824, 7.628, 22.759], [6.379, 4.129, 21.243], [10.219, 9.378, 20.738], [1.207, 2.397, 17.269], [0.866, 0.535, 19.09], [3.666, 3.892, 18.393], [10.035, 10.192, 14.755], [7.503, 3.874, 15.27], [1.831, 6.2, 9.895], [8.901, 3.885, 18.303], [5.912, 2.202, 13.934], [10.06, 3.574, 15.038], [4.362, 5.956, 15.083], [2.727, 9.548, 13.977], [8.928, 5.674, 14.561], [2.746, 4.099, 15.275], [5.999, 5.963, 17.078], [8.405, 0.263, 12.258], [1.66, 2.533, 14.046], [1.61, 6.188, 13.254]]}, "structure_after_r2SCAN": {"cell_angstrom": [10.5, 10.5, 28.0], "elements": "O Si Si Si O O O Si O O O O O O O Si O O Si Si O O Si O O Si O O Si O Si O Si O Si O O O Si O O O O O Si Si O O O Si O O O O Si O O Si O O O O O Si O Si O Si Si Si O O O O Hf O O O Hf Hf O Hf O Hf Hf O O Hf O O O O Hf O O O O Hf Hf O O O Hf O O Hf O O O O Hf O Hf Hf O O Hf Hf Hf O O O O O O O O O Hf O O Hf Hf Hf Hf O O O O Hf O O O O Na O Na O Na O Na Ca Ca O O O Ca Ca", "tags": "00010101100101010011101101110001011110000001000010010101011110101100010112121211111222221212111212222222112122211212121121221211112122121122211111111111111111", "positions_angstrom": [[7.743, 0.365, 5.568], [9.655, 6.299, 8.187], [7.18, 1.645, 6.444], [9.422, 6.939, 11.248], [1.966, 5.513, 5.77], [2.604, 4.036, 9.623], [10.245, 7.582, 7.402], [3.164, 9.572, 10.111], [5.984, 1.389, 11.34], [6.762, 8.245, 5.374], [7.498, 1.3, 8.022], [9.607, 2.244, 10.453], [8.402, 5.485, 7.537], [8.149, 3.146, 12.671], [0.429, 5.288, 8.109], [4.361, 1.308, 11.609], [3.124, 0.401, 6.795], [3.268, 7.054, 7.533], [0.6, 9.261, 11.582], [4.474, 7.091, 11.034], [8.124, 7.744, 11.775], [9.973, 4.476, 5.817], [6.847, 7.96, 12.77], [6.311, 9.461, 12.484], [5.882, 6.712, 7.361], [8.333, 3.33, 14.326], [0.222, 7.853, 10.862], [7.259, 9.973, 10.073], [1.796, 0.036, 7.665], [5.55, 1.588, 6.244], [4.544, 6.226, 8.119], [0.308, 9.213, 13.124], [3.195, 3.532, 8.211], [9.173, 6.378, 9.725], [2.464, 3.364, 11.106], [4.023, 0.679, 12.977], [1.727, 4.329, 12.084], [1.057, 1.199, 8.559], [6.973, 10.341, 8.57], [4.412, 6.795, 5.235], [4.245, 4.676, 7.737], [9.366, 8.758, 5.383], [4.045, 2.17, 8.32], [5.683, 6.948, 12.157], [7.913, 9.271, 5.963], [8.308, 4.665, 6.139], [7.144, 5.593, 5.336], [2.264, 9.379, 8.71], [3.984, 2.918, 11.528], [2.872, 6.86, 5.955], [5.365, 10.351, 8.212], [4.802, 6.174, 9.713], [7.734, 9.245, 7.612], [3.776, 0.542, 10.283], [6.051, 6.814, 5.75], [1.661, 1.97, 10.932], [7.751, 3.126, 6.113], [9.147, 1.975, 12.035], [2.224, 9.356, 11.416], [4.392, 8.542, 10.286], [-0.17, 1.738, 13.02], [1.903, 3.441, 7.199], [9.889, 5.981, 12.421], [0.908, 4.65, 6.676], [3.136, 6.67, 11.73], [6.936, 10.595, 11.535], [0.64, 10.018, 6.694], [0.274, 8.526, 6.202], [4.538, 0.976, 7.362], [0.444, 1.356, 10.075], [1.712, 7.989, 5.565], [0.026, 10.382, 10.568], [8.493, 8.203, 18.309], [1.966, 6.422, 20.441], [9.951, 2.933, 18.168], [9.94, 2.926, 20.234], [8.01, 1.929, 15.105], [1.967, 9.922, 20.444], [4.686, 2.898, 18.205], [4.429, 6.487, 18.179], [2.958, 6.467, 16.878], [9.675, 6.46, 18.089], [7.18, 7.726, 14.33], [3.433, 9.921, 21.841], [6.097, 1.178, 20.739], [7.212, 2.929, 20.442], [4.685, 6.427, 20.257], [6.097, 8.176, 20.739], [8.296, 9.837, 16.428], [4.728, 1.175, 22.214], [3.344, 8.259, 18.419], [7.543, 4.678, 22.258], [9.663, 9.896, 18.069], [8.202, 6.479, 16.586], [0.524, 4.777, 18.599], [7.21, 9.927, 20.444], [0.479, 9.874, 16.564], [3.433, 2.92, 21.841], [8.69, 2.926, 21.822], [9.982, 8.176, 22.188], [7.542, 1.179, 22.257], [9.938, 6.425, 20.234], [3.432, 6.421, 21.839], [4.684, 9.926, 20.258], [0.517, 8.126, 18.532], [1.79, 0.981, 16.78], [2.285, 8.17, 22.257], [6.015, 2.912, 16.684], [2.285, 4.671, 22.257], [4.728, 8.172, 22.214], [0.853, 1.171, 20.722], [5.851, 4.76, 18.6], [1.898, 8.188, 16.735], [0.853, 4.671, 20.719], [3.426, 1.358, 17.998], [2.284, 1.17, 22.262], [6.92, 4.818, 16.744], [8.69, 6.425, 21.821], [1.758, 4.858, 16.688], [0.367, 6.457, 16.467], [9.983, 4.673, 22.19], [8.634, 1.352, 17.943], [9.98, 1.176, 22.19], [4.728, 4.674, 22.215], [5.856, 8.16, 18.506], [4.686, 2.928, 20.258], [5.925, 1.096, 18.586], [5.792, 9.929, 16.532], [4.449, 9.943, 18.071], [1.919, 1.265, 14.93], [1.968, 2.92, 20.443], [7.066, 8.212, 16.777], [0.852, 8.172, 20.719], [8.689, 9.925, 21.822], [7.087, 1.06, 16.694], [7.212, 6.426, 20.442], [3.072, 9.865, 16.545], [2.268, 7.894, 14.823], [7.543, 8.176, 22.256], [6.097, 4.677, 20.74], [9.938, 9.926, 20.234], [0.888, 2.933, 16.764], [0.563, 1.092, 18.609], [3.371, 4.324, 17.883], [9.633, 10.578, 14.43], [7.194, 4.472, 14.731], [1.588, 6.004, 10.139], [8.571, 4.372, 17.839], [6.062, 3.876, 12.133], [9.704, 4.05, 14.727], [4.146, 6.427, 14.76], [2.511, 9.92, 13.863], [9.05, 6.222, 14.507], [2.311, 4.826, 14.862], [5.655, 6.449, 16.535], [8.3, 0.587, 12.169], [1.192, 3.081, 13.965], [1.589, 6.334, 13.237]]}, "run_times": ["melt and quench of 2 cells with the learned potential PET-MAD, 64 runs (158 atoms): 2,185 to 5,118 s each on 4 vCPUs (AMD EPYC, Intel Xeon).", "r²SCAN relaxation, 128 runs (158 atoms): 114 to 1,376 s each on 16 vCPUs (AMD EPYC, Intel Xeon).", "HSE06 single point, 4 runs (158 atoms): 381 to 628 s each on 16 vCPUs (AMD EPYC)."]}